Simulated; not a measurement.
{"formula": "Fe2CoRh8", "space_group": "C2/m", "property": "Bader charges", "method": {"name": "r²SCAN, with Bader's analysis of the density", "program": "our DFT code", "known_error": "In our tests on over 100 crystals, our DFT code's and VASP's mean charges of an element differed by 0.01 e in the median, and by about 0.3 e at most, in perchlorates, where our DFT code's match a calculation with all the electrons."}, "notes": ["Sites are numbered by element in the order of the structure's list, and are given only where an element's atoms differ by 0.05 e or more.", "A Bader charge is not an oxidation state: in a salt it's usually smaller, and in an alloy it also counts how the atoms share the space.", "Our own script averages the atoms' charges, and gives any maximum of the density on a bond between two like atoms of a non-metal or metalloid to those atoms.", "Electrons between the atoms, as in an electride, count as an atom's unless the density has a maximum there.", "The remaining notes are on the crystal's structure and ground state.", "r²SCAN puts the magnetic metals Cr, Fe and Co too low in energy beside many of their compounds, so one that has been made can seem unstable, most of all where that element is among its competing phases.", "r²SCAN can give a metal moments that are too large, or that the real one lacks, and can choose the wrong order."], "values": {"mean_charges_e": {"Fe": 0.69, "Co": 0.46, "Rh": -0.23}, "charges_of_unlike_sites_e": {"Rh1": -0.24, "Rh2": -0.24, "Rh3": -0.28, "Rh4": -0.16}, "mean_basin_volumes_Å3": {"Fe": 10.1, "Co": 10.4, "Rh": 14.5}}, "structure": {"cell": {"a": 13.498, "b": 3.797, "c": 5.95, "beta": 105.61}, "sites": [["Fe", "4i", 0.2733, 0, 0.3555], ["Co", "2a", 0, 0, 0], ["Rh", "4i", 0.0936, 0, 0.4565], ["Rh", "4i", 0.1805, 0, 0.9081], ["Rh", "4i", 0.3593, 0, 0.8087], ["Rh", "4i", 0.4559, 0, 0.2662]], "relaxed_in": "r²SCAN", "starting_structure": "a calculated one from the Alexandria database"}, "ground_state": {"method": "r²SCAN", "program": "our DFT code", "energy_above_hull_meV_per_atom": 57, "magnetic_order": "antiferromagnetic"}, "run_times": {"this_property": ["Our DFT code, r²SCAN single point with Bader charges (22 atoms, 400 k-points, spin-polarised): 3.1 min on 16 vCPUs (Intel Xeon)."]}}